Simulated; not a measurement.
{"formula": "Pd5Pt", "space_group": "Cmmm", "property": "electric field gradients and quadrupole couplings", "method": {"name": "r²SCAN", "program": "dft", "known_error": "In our tests on 74 crystals, none a known magnet or with a U, 83 quadrupole couplings lay typically 10% from the measured ones, but small ones can be far off, and in four salts with nearly degenerate d orbitals Fe's Mössbauer splittings were mostly 1.6 to 3 times too large."}, "notes": ["Spin–orbit coupling is left out, which can move the gradients at and beside Pt. In our tests it moved some heavy elements' by next to nothing, and Bi's in Bi₂Se₃ by over half.", "The gradients are those of the magnetic state, whose order, uneven filling of the orbitals or slight distortion can give a site a gradient or an asymmetry that the structure's symmetry forbids.", "The remaining notes are on the crystal's structure and ground state.", "The magnetic orders were compared without spin–orbit coupling, which is strong on Pt, and can change which is lowest."], "caution": "Some of these results are doubtful; see the notes after them.", "values": {"sites": null}, "structure": {"cell": {"a": 3.908, "b": 11.779, "c": 3.912}, "sites": [["Pd", "2a", 0, 0, 0], ["Pd", "4i", 0, 0.3339, 0], ["Pd", "4j", 0, 0.1669, 0.5], ["Pt", "2c", 0.5, 0, 0.5]], "relaxed_in": "r²SCAN", "starting_structure": "a calculated one from the Alexandria database"}, "ground_state": {"method": "r²SCAN", "program": "dft", "energy_above_hull_meV_per_atom": 4, "magnetic_order": "ferromagnetic"}, "notes_on_the_results": {"notes": ["The gradients are for atoms at rest. Vzz is the tensor's principal value of largest size, in 10²¹ V/m², and η its asymmetry. A site's number counts its element's sites in the structure's order. None is given as a value, since a gradient at Pt didn't settle.", "The gradient at Pt didn't settle, since its Vzz of about −0.37 changes by 0.19 on a coarser mesh of k-points.", "Vzz at other sites: Pd1 −1.25, Pd2 −0.28, Pd3 +0.61 (with η = 0.85, so of unsure sign).", "At another element's site that isn't called unsure, a coarser mesh of k-points may change the gradient by up to a quarter, or by 0.04 × 10²¹ V/m² where it is small.", "The remaining notes are on the crystal's structure and ground state.", "DFT often gives a metal weak moments that the real one lacks, so this one's may not be real."]}, "run_times": {"this_property": ["r²SCAN single point with electric field gradients, 2 runs (6 atoms, spin-polarised, 800 eV cutoff): 69 s (2,112 k-points) and 2.3 min (4,200 k-points) on 16 vCPUs (AMD EPYC)."]}}